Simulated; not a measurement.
{"formula": "Dy", "space_group": "R-3m", "property": "magnetic ground state among collinear orders", "method": {"name": "r²SCAN", "program": "our DFT code", "known_error": "On metals with no moment on V to Ni or in an f shell in our tests, it told rightly whether a magnet has a net moment or is an antiferromagnet in 4 of 7, gave moments to 7 of 18 that have no magnetic order, and made weak magnets' moments several times too large. Its competing phases and elements may have used one too. Put on one zero, their energies agreed within 0.13 meV per atom in nine of ten, but about one magnetic run in fifty ended in another state."}, "notes": ["The moments are spins alone, and a site's is that within a sphere whose radius is about 0.4 of its atom's shortest bond.", "A label such as Dy2 counts that element's sites, in the structure's order.", "Dy is calculated as trivalent, with its 4f electrons held in the core, so their moment and levels are left out. Its PAW file is pslibrary's, regenerated with an added f projector that was set by agreement with VASP.", "r²SCAN can give a metal moments that are too large, or that the real one lacks, and can choose the wrong order."], "caution": "Some of these results are doubtful; see the notes after them.", "values": {"magnetic_order_without_4f_moments": "antiferromagnetic", "kind_of_order_is_decided_in_this_method": true, "net_moment_without_4f_moments_μB_per_formula_unit": 0.0, "site_moments_without_4f_moments_μB": {"Dy2": [0.26, -0.26]}, "list_of_orders": [{"order": "the ground state's order (spins opposed in all of the Dy2–Dy2 pairs at 3.50 Å)", "energy_meV_per_magnetic_atom": -36}, {"order": "parallel spins (0.1 μB on Dy)", "energy_meV_per_magnetic_atom": 0}, {"order": "no moments", "energy_meV_per_magnetic_atom": 1.2}]}, "structure": {"cell": {"a": 3.588, "c": 25.791}, "sites": [["Dy", "3a", 0, 0, 0], ["Dy", "6c", 0, 0, 0.2224]], "relaxed_in": "r²SCAN", "starting_structure": "a calculated one from the Materials Project"}, "ground_state": {"method": "r²SCAN", "program": "our DFT code", "energy_above_hull_meV_per_atom": 0}, "notes_on_the_results": {"notes": ["By their coarse meshes of k-points, the list's energies can be several meV off.", "Its only moments lie outside the 4f shells of Dy. The real crystal's order would be set by the 4f moments, which are left out.", "Spins are opposed in all of the Dy2–Dy2 pairs at 3.54 Å and in none at 3.59 Å. The spins form alternating (001) layers, 2.9 to 5.7 Å apart.", "This is the lowest state found from six collinear starts. The list's distances and energies, per magnetic atom, are from rougher runs with fewer k-points, on the structure relaxed from parallel spins. With the two compared states relaxed and with the full k-points, this state lies 36 meV per magnetic atom below parallel spins. The atoms that count as magnetic here are 2/3 of the Dy."]}}